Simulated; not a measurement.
{"formula": "Mg3Ni2Pd", "space_group": "P4/mmm", "property": "orbital make-up of the electronic states", "method": {"name": "r²SCAN, with Löwdin's projections of the states", "program": "our DFT code", "known_error": "In our tests on 61 crystals, our DFT code and VASP agreed within 0.05 eV on a centre and 1 point on a share nine times in ten, but another choice of orbitals often changes a share by 10 to 60% of itself, and typically moves a centre by 0.1 eV, or by 0.3 for an early metal's d and 0.7 for a metal's p."}, "notes": ["Our DFT code projects the states on free atoms' orbitals, made orthogonal by Löwdin's method, and our own script averages over energy, so counts and shares are approximate.", "A shell's centre is the mean energy of the middle 80% of its filled states, over all its element's atoms, and its marks are the means around their 10% and 90% points. Its count includes its share of the bonds, so a formally empty shell has one too.", "Energies are from the Fermi level, and states are counted down to −12 eV. A shell may have gaps between its marks, so its centre is a mean and needn't be a level. Weight in a distant band can pull a mark far out, and the centre too.", "Densities of states are of both spins, and are converged to about 5%, except beside narrow peaks and in dips. Those at the Fermi level are averaged over about 0.1 eV, so beside a steep edge they take in its tail."], "caution": "Some of these results are doubtful; see the notes after them.", "values": {"filled_shells": {"Ni 3d": {"electrons_per_atom": 9.1, "centre_eV": -1.73, "lower_mark_eV": -2.7, "upper_mark_eV": -1.0}, "Pd 4d": {"electrons_per_atom": 9.6, "centre_eV": -3.36, "lower_mark_eV": -4.5, "upper_mark_eV": -2.1}}, "states_at_the_fermi_level_per_eV_per_atom": 0.31, "mean_states_per_eV_per_atom_in_ranges_from_the_fermi_level": {"−1.5 to 0 eV": 0.97, "−0.3 to 0 eV": 0.31, "0 to 0.3 eV": 0.44, "0 to 1.5 eV": 0.36}, "shares_at_the_fermi_level_percent": {"Ni 3d": 31, "Pd 4d": 8, "the rest": 60}, "states_at_the_fermi_level_per_eV_per_atom_of_its_element": {"Ni 3d": 0.3, "Pd 4d": 0.15}}, "structure": {"cell": {"a": 3.063, "c": 9.211}, "sites": [["Mg", "1a", 0, 0, 0], ["Mg", "2g", 0, 0, 0.3235], ["Ni", "2h", 0.5, 0.5, 0.1599], ["Pd", "1d", 0.5, 0.5, 0.5]], "relaxed_in": "r²SCAN", "starting_structure": "a calculated one from the Alexandria database"}, "ground_state": {"method": "r²SCAN", "program": "our DFT code", "energy_above_hull_meV_per_atom": 54, "magnetic_order": "ferromagnetic"}, "notes_on_the_results": {"notes": ["Within 1.5 eV of the Fermi level the density of states, per eV and atom and averaged over about 0.1 eV, is highest (2.86) at the lower end of that range. Within 1.5 eV of the Fermi level it is lowest (0.26) at the upper end of that range.", "The rest of the states lies in shells that aren't named, such as most elements' outer s, or in no orbital, as between the atoms. At the Fermi level it is so large that the named shells are a poor description. Most metals' empty p shells aren't projected on, so their neighbours' counts and shares take in part of that weight.", "The remaining notes are on the crystal's structure and ground state.", "DFT often gives a metal weak moments that the real one lacks, so this one's may not be real."]}, "run_times": {"this_property": ["Our DFT code, r²SCAN single point with density of states (6 atoms, 576 k-points, 3,087-point k-mesh for the density of states, spin-polarised): 20 s on 16 vCPUs (AMD EPYC)."]}}